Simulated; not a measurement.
{"formula": "Ag2Au2Ge", "space_group": "C2/m", "property": "optical response and colour of a metal", "method": {"name": "r²SCAN", "program": "dft", "known_error": "In our tests on 21 metals, its reflectance near 633 nm missed the measured one by 4 percentage points in the median, but by 19 to 28 in copper, TiN and AuAl₂, and in an earlier test by 38 in VN."}, "notes": ["The spectrum is that of independent particles, without local fields or spin–orbit coupling. The free electrons' damping isn't calculated, but taken as 0.1 eV. The transitions between bands are smeared by 0.1 eV, and their lifetimes, which would smooth peaks and dips, are left out.", "A reflectance is a flat surface's at normal incidence, and the colour is that of its mirror reflection in daylight. They and ε are means over polarisations. The film is free-standing and has that mean ε, and the sunlight is AM1.5G. The sphere is far smaller than the wavelength, and a value for a range is a mean over photon energy.", "r²SCAN puts the filled d bands of Ag and Au too high, so any transitions from them begin too low, in a true metal by some tenths of an eV.", "The lowest plasmon is taken as the first energy at which ε₁ rises through zero with an ε₂ under 2, or under 5 if that zero is sharp."], "values": {"unscreened_plasma_energy_of_free_electrons_eV": 5.16, "least_unscreened_plasma_energy_over_polarisations_eV": 5.06, "polarisation_of_plasmon_and_onset": "none, as they are those of the mean ε", "lowest_plasmon_eV": null, "interband_onset_eV": null, "reflectance_percent": {"450 nm": 64, "550 nm": 66, "633 nm": 69, "650 nm": 69}, "permittivity_at_633_nm": {"ε1": -14, "ε2": 23}, "interband_ε2": {"0.5 eV": 94, "0.75 eV": 61, "1 eV": 46, "1.25 eV": 42, "1.5 eV": 30, "2 eV": 22, "3 eV": 9.6, "5 eV": 5.2}, "plasmonic_quality_−ε1/ε2_at_633_nm": 0.62, "colour_CIELAB": {"L*": 85, "a*": 2, "b*": 2, "C*": 3}, "sunlight_absorbed_by_an_opaque_piece_percent": 30, "daylight_through_a_10_nm_film_percent": 21, "width_of_hyperbolic_range_eV": 0.0, "absorption_of_a_small_sphere_in_water_um2_per_um3": {"400 to 700 nm": 16, "700 to 1350 nm": 3.6}, "mean_interband_ε2_from_800_to_2500_nm": 51}, "structure": {"cell": {"a": 9.317, "b": 4.461, "c": 8.597, "beta": 97.25}, "sites": [["Ag", "4i", 0.044, 0, 0.3465], ["Ag", "4i", 0.1584, 0, 0.0341], ["Au", "4i", 0.3493, 0, 0.4352], ["Au", "4i", 0.4691, 0, 0.1496], ["Ge", "4i", 0.256, 0, 0.7259]], "relaxed_in": "r²SCAN", "starting_structure": "a calculated one from the Alexandria database"}, "ground_state": {"method": "r²SCAN", "program": "dft", "energy_above_hull_meV_per_atom": 128, "magnetic_order": "none"}, "notes_on_the_results": {"notes": ["The free electrons' plasma energy is 5.16 eV (5.2 at 29° from a, 5.2 along b and 5.1 at 22° from c). The mean ε₁ first rises through zero at 9.48 eV, but with an ε₂ of 2.3 that is too damped to count as a plasmon. With such a loss a zero counts only if its width is under a fifth of its energy, and this one's width is more than that energy. The mean ε has no plasmon up to 22 eV.", "The mean ε₂ of the transitions between bands is already over 1 at 0.3 eV, the lowest energy that is looked at, so no onset is given.", "At 633 nm, depending on the polarisation, the reflectance runs from 66 to 72%, a contrast of 6 points.", "The absorption of a small sphere of it in water has no strong, clear peak between 0.5 and 5 eV, but rises to 92 μm² per μm³ by 5 eV. The sphere's plasmon needs ε₁ near −3.5 and a small ε₂."]}, "run_times": {"this_property": ["r²SCAN single point with independent-particle optics (10 atoms, 384 k-points, 192-point k-mesh for the optics, 144 bands, k·p interpolation between the k-points): 67 s on 16 vCPUs (Intel Xeon)."]}}